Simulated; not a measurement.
{"formula": "BAs", "space_group": "P6_3mc", "property": "second-order optical susceptibility", "method": {"name": "r²SCAN perturbation theory to third order, for the electrons at low frequency with the ions held", "program": "The DFT code, with our own scripts for the figures over directions", "known_error": "In our tests on CdTe, ZnGeP₂, GaAs and ZnO, whose gaps in r²SCAN are under 1.5 eV, the largest entries were 1.2, 1.2, 1.35 and 3.2 times those measured with infrared light (ZnO's by Zu et al., arXiv:2304.14532), and a smaller entry was far rougher."}, "notes": ["The response has local fields but no excitons, and keeps r²SCAN's own gap, which is about 1.4 eV on its k-mesh, though a mesh can miss the band edges.", "d is half of χ⁽²⁾, in Voigt's notation with x along a and z along c. Symmetry, and Kleinman's at low frequency, gives the entries that aren't listed, and all change sign in the inverted crystal.", "A powder's d is Kurtz and Perry's root mean square over orientations, which ignores phase matching. The largest d is a size, without its sign.", "The remaining notes are on the crystal's structure and ground state.", "The gap in r²SCAN is typically 20 to 30% too narrow, by our tests."], "caution": "The crystal's structure or ground state is in some doubt; see the notes after the results.", "values": {"powder_d_pm_per_V": 5.47, "largest_d_with_pump_and_harmonic_polarised_alike_pm_per_V": 10.3, "light_polarised_for_that_d": "along c", "d_pm_per_V": {"d33": -10.3, "d31": 4.91}, "refractive_indices_for_light_polarised": {"across c": 2.99, "along c": 3.092}, "miller_ratio_pm_per_V": 0.01}, "measured": ["Measured on BAs (zincblende, F-43m): refractive index 3.04 (at 908 nm).", "Measured on BAs (F-43m): refractive index 3.29 (at 657 nm, Fabry-Perot interference).", "Measured on BAs (F-43m): refractive index 3.04 (at 908 nm, Fabry-Perot interference).", "Measured on BAs (zincblende, F-43m): refractive index 3.29 (298 K)."], "structure": {"cell": {"a": 3.366, "c": 5.574}, "sites": [["B", "2b", "1/3", "2/3", 0], ["As", "2b", "1/3", "2/3", 0.3742]], "relaxed_in": "r²SCAN", "starting_structure": "a calculated one from the Alexandria database"}, "ground_state": {"method": "r²SCAN", "program": "dft", "energy_above_hull_meV_per_atom": 30, "magnetic_order": "none"}, "notes_on_the_results": {"notes": ["Miller's ratio is the powder's d over the cube of the mean linear susceptibility. The run bounds its own numerical error at 0.03 pm/V in an entry of d.", "The remaining notes are on the crystal's structure and ground state.", "Another structure of this formula, a measured one (COD 9008833) in space group F-43m, lies 12 meV per atom below the crystal."]}, "run_times": {"this_property": ["r²SCAN DFPT Raman tensors and χ⁽²⁾ with their ground state (4 atoms, 196 k-points, 1,152-point k-mesh for the density and further k-points of its own for the field's response): 45 s on 16 vCPUs (AMD EPYC)."]}}